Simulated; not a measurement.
{"formula": "Zr3MoAl8", "space_group": "R3m", "property": "Bader charges", "method": {"name": "r²SCAN, with Bader's analysis of the density", "program": "our DFT code", "known_error": "In our tests on over 100 crystals, our DFT code's and VASP's mean charges of an element differed by 0.01 e in the median, and by about 0.3 e at most, in perchlorates, where our DFT code's match a calculation with all the electrons."}, "notes": ["Sites are numbered by element in the order of the structure's list, and are given only where an element's atoms differ by 0.05 e or more.", "A Bader charge is not an oxidation state: in a salt it's usually smaller, and in an alloy it also counts how the atoms share the space.", "Our own script averages the atoms' charges, and gives any maximum of the density on a bond between two like atoms of a non-metal or metalloid to those atoms.", "Electrons between the atoms, as in an electride, count as an atom's unless the density has a maximum there."], "structure": {"cell": {"a": 5.222, "c": 25.617}, "sites": [["Zr", "3a", 0, 0, 0], ["Zr", "3a", 0, 0, 0.1274], ["Zr", "3a", 0, 0, 0.5053], ["Mo", "3a", 0, 0, 0.6258], ["Al", "3a", 0, 0, 0.3144], ["Al", "3a", 0, 0, 0.815], ["Al", "9b", 0.1665, 0.8335, 0.397], ["Al", "9b", 0.166, 0.834, 0.8987]], "relaxed_in": "r²SCAN", "starting_structure": "a calculated one from the Alexandria database"}, "values": {"mean_charges_e": {"Zr": 1.03, "Mo": -0.48, "Al": -0.33}, "charges_of_unlike_sites_e": {"Zr1": 1.17, "Zr2": 0.94, "Zr3": 0.99, "Al1": -0.53, "Al2": -0.23, "Al3": -0.33, "Al4": -0.29}, "mean_basin_volumes_Å3": {"Zr": 16.5, "Mo": 21.9, "Al": 16.3}}, "ground_state": {"method": "r²SCAN", "program": "our DFT code", "energy_above_hull_meV_per_atom": 92, "magnetic_order": "none"}, "run_times": {"this_property": ["Our DFT code, r²SCAN single point with Bader charges (12 atoms, 500 k-points): 22 s on 4 vCPUs (AMD EPYC)."]}}